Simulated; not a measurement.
{"formula": "Sr2Mg3GaSn4", "space_group": "P-4m2", "property": "relaxed structure and formation energy", "method": {"name": "r²SCAN", "program": "dft", "known_error": "On alloys and other crystals with few anions or none in our tests, it missed measured formation enthalpies by 0.05 eV per atom and volumes by 1.5% on average. Its competing phases and elements may have used any of our builds. Put on one zero, their energies agreed within 0.13 meV per atom in nine of ten, but about one magnetic run in fifty ended in another state."}, "notes": ["A learned potential took the relaxation's first steps, and DFT finished it. No distortion of lower symmetry was looked for, except any that an order of spins or orbitals brings, so the crystal may be unstable against one.", "The values with spin–orbit coupling rest on a further run, with no atom moved. All the others leave it out.", "The hull is built from a list of measured and predicted phases of these elements, in the same method. Most of those were relaxed by a learned potential and then loosely by DFT, which in a few left the potential's cell as it was.", "The states at the Fermi level are averaged over about 0.1 eV.", "A label such as Mg1 counts that element's sites, in the structure's order.", "Our list of phases has no other structure of this formula, so none was compared.", "r²SCAN puts grey tin, the reference for Sn, about 0.1 eV per atom too far below white tin, the metal (against the real difference in Mehl et al., arXiv:2010.07168). So a metal's formation energy can be about 0.1 eV too high for each Sn atom, as our fit to measured intermetallics also finds, with a wide scatter. That changes its energy above the hull only where elemental Sn is a competing phase."], "structure": {"cell": {"a": 4.847, "c": 11.763}, "sites": [["Sr", "2g", 0, 0.5, 0.2517], ["Mg", "1a", 0, 0, 0], ["Mg", "2g", 0, 0.5, 0.6336], ["Ga", "1b", 0.5, 0.5, 0], ["Sn", "1c", 0.5, 0.5, 0.5], ["Sn", "1d", 0, 0, 0.5], ["Sn", "2g", 0, 0.5, 0.8686]], "relaxed_in": "r²SCAN", "before_relaxation": {"source": "a calculated one from the Alexandria database", "space_group": "P-4m2", "cell": {"a": 4.862, "c": 11.913}, "sites": [["Sr", "2g", 0, 0.5, 0.2486], ["Mg", "1a", 0, 0, 0], ["Mg", "2g", 0, 0.5, 0.6361], ["Ga", "1b", 0.5, 0.5, 0], ["Sn", "1c", 0.5, 0.5, 0.5], ["Sn", "1d", 0, 0, 0.5], ["Sn", "2g", 0, 0.5, 0.8689]]}}, "values": {"formation_energy_eV_per_atom": -0.416, "energy_above_hull_meV_per_atom": 71, "cohesive_energy_eV_per_atom": 2.88, "band_gap_eV": 0.0, "states_at_fermi_level_per_eV_per_atom": 0.21, "unenhanced_sommerfeld_coefficient_mJ_per_K2_per_mol_of_atoms": 0.49, "density_g_per_cm3": 4.76, "volume_Å3_per_atom": 27.64, "magnetic_order": "none", "formation_energy_with_spin_orbit_eV_per_atom": -0.417, "band_gap_with_spin_orbit_eV": 0.0, "states_at_fermi_level_with_spin_orbit_per_eV_per_atom": 0.23, "dimensions_of_bonding": 3, "is_polar": false, "nearest_neighbours_Å": {"Mg–Sn": 2.76, "Ga–Sn": 2.87, "Sr–Mg": 3.68}, "neighbours": {"Sr": "6 Mg (4 at 3.68 and 2 at 3.83 Å), 8 Sn (4 at 3.71 and 4 at 3.79 Å) and 2 Ga at 3.83 Å [1 more Sn at 4.51 Å]", "Mg1": "4 Sn at 2.87 Å, 4 Ga at 3.43 Å and 4 Sr at 3.83 Å", "Mg2": "5 Sn (1 at 2.76 and 4 at 2.89 Å) and 4 Sr at 3.68 Å", "Ga": "4 Sn at 2.87 Å, 4 Mg at 3.43 Å and 4 Sr at 3.83 Å", "Sn1 and Sn2": "4 Mg at 2.89 Å, 4 Sn at 3.43 Å and 4 Sr at 3.79 Å [distorted cuboctahedron]", "Sn3": "3 Mg (1 at 2.76 and 2 at 2.87 Å), 2 Ga at 2.87 Å and 4 Sr at 3.71 Å"}, "lowest_mixture_of_other_formulas": [{"formula": "SrMg2Sn2", "space_group": "I4/mmm", "share_of_atoms": 0.5, "formation_energy_eV_per_atom": -0.506, "structure_is_from": "OQMD"}, {"formula": "SrSn2", "space_group": "P6_3mc", "share_of_atoms": 0.225, "formation_energy_eV_per_atom": -0.604, "structure_is_by_analogy": true}, {"formula": "Mg2Sn", "space_group": "Fm-3m", "share_of_atoms": 0.15, "formation_energy_eV_per_atom": -0.26, "structure_is_from": "the Materials Project"}, {"formula": "SrGa4", "space_group": "I4/mmm", "share_of_atoms": 0.125, "formation_energy_eV_per_atom": -0.479, "structure_is_from": "the Materials Project"}], "energy_above_that_mixture_meV_per_atom": 71}, "notes_on_the_results": {"notes": ["The formation energy is relative to fcc Sr (ferromagnetic in r²SCAN, unlike the real metal; the moments lower that metal by about 8 meV per Sr atom), hcp Mg, α-Ga and grey Sn.", "No moments survive from a start with parallel spins."]}, "run_times": {"relaxation_and_ground_state": ["The learned potential PET-MAD, first guess at the structure, which DFT may not use (10 atoms): 9 s on 4 vCPUs (AMD EPYC).", "r²SCAN single point, 4 runs (10 atoms): from 11 s (150 k-points, light settings) to 19 s (150 k-points, spin-polarised, light settings) on 4 vCPUs (AMD EPYC), summing to 67 s.", "r²SCAN relaxation (10 atoms, 128 k-points, 4 steps): 24 s on 4 vCPUs (AMD EPYC).", "r²SCAN single point with band energies (10 atoms, 192 k-points, bands at 104 k-points): 18 s on 16 vCPUs (AMD EPYC).", "r²SCAN single point with density of states (10 atoms, 72 k-points, 576-point k-mesh for the density of states): 28 s on 4 vCPUs (AMD EPYC).", "r²SCAN+SOC single point with density of states (10 atoms, 72 k-points, 576-point k-mesh for the density of states): 25 s on 16 vCPUs (AMD EPYC).", "Together these used 20 vCPU-minutes."]}}